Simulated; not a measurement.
{"formula": "Cs2LiAgCl4", "space_group": "P4mm", "property": "Bader charges", "method": {"name": "r²SCAN+rVV10, with Bader's analysis of the density", "program": "our DFT code", "known_error": "In our tests on over 100 crystals, our DFT code's and VASP's mean charges of an element differed by 0.01 e in the median, and by about 0.3 e at most, in perchlorates, where our DFT code's match a calculation with all the electrons."}, "notes": ["Sites are numbered by element in the order of the structure's list, and are given only where an element's atoms differ by 0.05 e or more.", "A Bader charge is not an oxidation state: in a salt it's usually smaller, and in an alloy it also counts how the atoms share the space.", "Our own script averages the atoms' charges, and gives any maximum of the density on a bond between two like atoms of a non-metal or metalloid to those atoms.", "The remaining notes are on the crystal's structure and ground state.", "r²SCAN+rVV10 puts Cu's and Ag's filled d levels too high, so such a compound's gap is typically 1 to 2 eV too narrow, and can close."], "structure": {"cell": {"a": 4.935, "c": 9.604}, "sites": [["Cs", "1a", 0, 0, 0], ["Cs", "1b", 0.5, 0.5, 0.4054], ["Li", "1a", 0, 0, 0.6051], ["Ag", "1b", 0.5, 0.5, 0.7947], ["Cl", "1a", 0, 0, 0.3632], ["Cl", "1b", 0.5, 0.5, 0.0549], ["Cl", "2c", 0.5, 0, 0.6838]], "relaxed_in": "r²SCAN+rVV10", "starting_structure": "a calculated one from the Open Quantum Materials Database"}, "values": {"mean_charges_e": {"Cs": 0.86, "Li": 0.91, "Ag": 0.55, "Cl": -0.79}, "charges_of_unlike_sites_e": {"Cl1": -0.87, "Cl2": -0.75, "Cl3": -0.78}, "mean_basin_volumes_Å3": {"Cs": 37.5, "Li": 3.8, "Ag": 20.1, "Cl": 32.9}}, "ground_state": {"method": "r²SCAN+rVV10", "program": "our DFT code", "energy_above_hull_meV_per_atom": 9, "magnetic_order": "none"}, "run_times": {"this_property": ["Our DFT code, r²SCAN+rVV10 single point with Bader charges (8 atoms, 192 k-points): 11 s on 4 vCPUs (AMD EPYC)."]}}